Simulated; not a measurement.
{"formula": "RbPdVS4", "space_group": "I4/mcm", "property": "effective masses", "method": {"name": "r²SCAN+rVV10 without spin–orbit coupling or phonons, as the bare bands' conductivity masses, averaged over each edge's carriers at 300 K", "program": "The DFT code and BoltzTraP2 26.3.1", "known_error": "We have no test on bands as narrow as its holes', whose masses depend strongly on the functional, and whose real carriers often hop as small polarons, while in our tests the electrons' masses of 12 semiconductors were 8% off HSE06's."}, "notes": ["A carrier's mass is the harmonic mean over directions.", "The distance to the next band is the least at one k-point, among the states within 0.1 eV of the edge.", "Coordinates of k are in the reciprocal axes of the conventional cell.", "The remaining notes are on the crystal's structure and ground state.", "The gap in r²SCAN+rVV10 is typically 20 to 30% too narrow, by our tests."], "structure": {"cell": {"a": 8.245, "c": 11.448}, "sites": [["Rb", "4a", 0, 0, 0.25], ["Pd", "4d", 0, 0.5, 0], ["V", "4b", 0, 0.5, 0.25], ["S", "16l", 0.1477, 0.6477, 0.1375]], "relaxed_in": "r²SCAN+rVV10", "starting_structure": "a calculated one from the Open Quantum Materials Database"}, "values": {"electron_mass_mₑ": 1.1, "electron_masses_by_direction_mₑ": {"in the ab plane": 1.6, "along c": 0.71}, "electron_density_of_states_mass_mₑ": 2.0, "effective_density_of_conduction_states_at_300_K_per_cm3": 7.2e+19, "conduction_bottom_at": "zone-boundary point k = (0.5, 0.5, 0)", "distance_to_the_next_conduction_band_eV": 0.23, "hole_mass_mₑ": 3.1, "hole_masses_by_direction_mₑ": {"in the ab plane": 11, "along c": 1.3}, "hole_density_of_states_mass_mₑ": 3.9, "effective_density_of_valence_states_at_300_K_per_cm3": 1.9e+20, "valence_top_at": "zone-boundary point k = (0, 0, 1)", "distance_to_the_next_valence_band_eV": 0.3}, "ground_state": {"method": "r²SCAN+rVV10", "program": "dft", "energy_above_hull_meV_per_atom": 0, "magnetic_order": "none"}, "run_times": {"this_property": ["r²SCAN+rVV10 single point with band energies, 2 runs (14 atoms, 3×3×3 k-mesh): 15 s (bands at 18 k-points) and 17 s (bands at 7 k-points) on 4 vCPUs (Intel Xeon).", "r²SCAN+rVV10 single point with band energies, 4 runs (14 atoms, 3×3×3 k-mesh): from 10 s (bands at 124 k-points) to 22 s (bands at 320 k-points) on 16 vCPUs (AMD EPYC), summing to 60 s.", "BoltzTraP2, band interpolation and Boltzmann transport (14 atoms, 7 bands, 362 irreducible k-points): 9 s on 4 vCPUs (AMD EPYC).", "Together these used 19 vCPU-minutes."]}}